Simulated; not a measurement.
{"formula": "B6O", "space_group": "R-3m", "property": "relaxed structure and ground state", "method": {"name": "r²SCAN+rVV10", "program": "dft", "in_general": "The crystal is relaxed with density functional theory in a plane-wave PAW code, using r²SCAN+rVV10, with spin. That is r²SCAN, a meta-GGA functional, with the nonlocal rVV10 term for dispersion forces. DFT starts from a learned potential's guess (PET-MAD or PET-OMat) where that lies near the starting structure, and from the starting structure too where the guess goes far. A few collinear magnetic orders are tried wherever a moment survives, and the relaxation keeps the starting symmetry unless such an order lowers it. All this is at 0 K, for perfectly ordered crystals, without zero-point energy, spin–orbit coupling or a Hubbard U."}, "values": {"volume_Å3_per_atom": 7.29, "density_g_per_cm3": 2.63, "formation_energy_eV_per_atom": -0.763, "cohesive_energy_eV_per_atom": 6.57, "band_gap_eV": 2.12, "least_direct_gap_eV": 2.12, "magnetic_order": "none"}, "structure": {"cell": {"a": 5.368, "c": 12.263}, "sites": [["B", "18h", 0.1105, 0.8895, 0.3874], ["B", "18h", 0.158, 0.842, 0.1403], ["O", "6c", 0, 0, 0.1215]], "relaxed_in": "r²SCAN+rVV10", "starting_structure": "a measured one from the Crystallography Open Database", "before_relaxation": {"space_group": "R-3m", "cell": {"a": 5.374, "c": 12.331}, "sites": [["B", "18h", 0.1123, 0.8877, 0.3877], ["B", "18h", 0.152, 0.848, 0.138], ["O", "6c", 0, 0, 0.125]]}}, "measured": ["Measured at an unlisted temperature: a = 5.374 Å and c = 12.331 Å (AIP Conference Proceedings 231, 201, 1991; COD 1540089). The relaxed volume is 0.8% smaller. In the measured cell, the relaxed fractional coordinates put every atom within 0.07 Å of its measured place."], "notes_on_the_results": {"notes": ["Relaxed B₆O: space group R-3m, 14 atoms in the primitive cell, 7.29 Å³ per atom, 2.63 g/cm³", "Neighbours: B1 has 6 B (1 at 1.69, 4 at 1.78 and 1 at 1.81 Å). B2 has 1 O at 1.49 Å and 5 B (2 at 1.75, 2 at 1.78 and 1 at 1.81 Å). O has 3 B at 1.49 Å.", "Formation energy: −0.763 eV per atom, from α-rhombohedral B (space group R-3m) and O₂ molecules.", "Magnetism: no moments survive from a start with parallel spins.", "Band gap (r²SCAN+rVV10): 2.12 eV, direct, at the zone-boundary point k = (0, 0, 1.5). Here k is in the reciprocal axes of the conventional cell."]}, "run_times": {"this_calculation": ["r²SCAN+rVV10 single point, 2 runs (14 atoms): 10 s (432 k-points) and 12 s (108 k-points, spin-polarised) on 4 vCPUs (AMD EPYC).", "r²SCAN+rVV10 relaxation (14 atoms, 108 k-points, 6 steps): 14 s on 4 vCPUs (AMD EPYC).", "r²SCAN+rVV10 single point with band energies, 2 runs (14 atoms, 108 k-points): 5 s (bands at 3 k-points) and 10 s (bands at 66 k-points) on 4 vCPUs (AMD EPYC).", "Together these used 3.4 vCPU-minutes."]}}